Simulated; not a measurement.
{"formula": "Ba3LaAl2O8", "space_group": "P2/c", "property": "altermagnetism and spin splitting", "method": {"name": "r²SCAN", "program": "dft", "known_error": "Its classing of a given order agreed with a second analysis for all 137 antiferromagnets in our tests, so it is as sure as the calculated order and structure."}, "notes": ["These values belong to the calculated collinear order, which may well not be the real one, and another order would have others.", "The remaining notes are on the crystal's structure and ground state.", "Where the moments lie on non-metals, the gap in r²SCAN can be far narrower than a hybrid functional's.", "r²SCAN can choose the wrong magnetic order, or give one to a crystal that really has none."], "caution": "The crystal's structure or ground state is in some doubt; see the notes after the results.", "structure": {"cell": {"a": 7.529, "b": 5.969, "c": 10.463, "beta": 94.73}, "sites": [["Ba", "2e", 0, 0.2185, 0.25], ["Ba", "4g", 0.3236, 0.2483, 0.5797], ["La", "2f", 0.5, 0.2524, 0.25], ["Al", "4g", 0.2222, 0.2515, 0.9131], ["O", "4g", 0.0057, 0.2067, 0.6369], ["O", "4g", 0.2583, 0.2564, 0.0817], ["O", "4g", 0.3119, 0.4995, 0.3556], ["O", "4g", 0.3447, 0.0251, 0.8565]], "relaxed_in": "r²SCAN", "starting_structure": "a calculated one from the Alexandria database"}, "values": {"is_altermagnet": false, "largest_spin_moment_within_a_sphere_μB": 0.4}, "ground_state": {"method": "r²SCAN", "program": "dft", "energy_above_hull_meV_per_atom": 87, "magnetic_order": "antiferromagnetic", "kind_of_order_is_decided_in_this_method": false}, "notes_on_the_results": {"notes": ["In the calculated order, spins are parallel out to 3.78 Å, and opposed in all of the O1–O1 pairs at 4.52 Å and in none at 5.78 Å. An element's sites are numbered as they come in the structure. The real crystal's pattern can be another.", "It isn't an altermagnet, since a translation takes one spin's atoms to the other's, which makes the two spins' bands the same at every k-point. None of the orders that were searched is one.", "The remaining notes are on the crystal's structure and ground state.", "The crystal's relaxation began in space group P-3m1 with 14 atoms in the primitive cell, and didn't keep that symmetry.", "The magnetic order is undecided, since the lowest states are too close to rank with confidence.", "The gap depends on the order: in r²SCAN and on the same k-points, another state, with a net moment of 1.0 μB per formula unit, has a gap that is 0.11 eV narrower."]}}